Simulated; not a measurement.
{"formula": "KCo2O4", "space_group": "Pmmn", "property": "altermagnetism and spin splitting", "method": {"name": "r²SCAN+U (U = 2.3 eV on Co)", "program": "dft", "known_error": "Its classing of a given order agreed with a second analysis for all 137 antiferromagnets in our tests, so it is as sure as the calculated order and structure."}, "notes": ["The remaining notes are on the crystal's structure and ground state.", "In our tests on oxides, the gap in r²SCAN with a U missed measured ones by 0.5 eV on average, and was about as often too wide as too narrow.", "r²SCAN+U can choose the wrong magnetic order, or give one to a crystal that really has none."], "structure": {"origin_choice": 2, "cell": {"a": 5.661, "b": 12.454, "c": 4.875}, "sites": [["K", "2a", 0.25, 0.25, 0.1444], ["K", "2b", 0.25, 0.75, 0.467], ["Co", "4c", 0, 0, 0], ["Co", "4e", 0.25, 0.0011, 0.5001], ["O", "4e", 0.25, 0.0776, 0.8357], ["O", "4e", 0.25, 0.5762, 0.1622], ["O", "8g", 0.0011, 0.5779, 0.6713]], "relaxed_in": "r²SCAN+U (U = 2.3 eV on Co)", "starting_structure": "a calculated one from the Materials Project"}, "values": {"is_altermagnet": false, "largest_spin_moment_within_a_sphere_μB": 1.05, "best_other_order_less_best_altermagnet_meV_per_magnetic_atom": -10}, "ground_state": {"method": "r²SCAN+U", "program": "dft", "energy_above_hull_meV_per_atom": 0, "magnetic_order": "antiferromagnetic"}, "notes_on_the_results": {"notes": ["In the calculated order, spins are opposed in all of the Co1–Co1 pairs at 2.83 Å. An element's sites are numbered as they come in the structure. The real crystal's pattern can be another.", "It isn't an altermagnet, since a translation takes one spin's atoms to the other's, which makes the two spins' bands the same at every k-point. Of the orders that were searched, the best altermagnet lies 10 meV per magnetic atom higher. That compares the best order of each sort on the structure and k-points of the search's rougher runs, and so leaves out what each gains by relaxing."]}}